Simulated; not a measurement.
{"formula": "PbN2I2", "space_group": "C2/m", "property": "electric field gradients and quadrupole couplings", "method": {"name": "r²SCAN+rVV10", "program": "dft", "known_error": "In our tests on 74 crystals, 83 quadrupole couplings of various elements lay typically 10% from the measured ones, and within 25% four times in five, though small ones can be far off."}, "notes": ["The gradients are for atoms at rest. Vzz is the tensor's principal value of largest size. A coupling is the size of eQVzz/h, for the isotope's tabulated quadrupole moment Q (Stone, IAEA, INDC(NDS)-0833, 2021).", "Spin–orbit coupling is left out, which can move the gradients at and beside Pb and I. In our tests it moved some heavy elements' by next to nothing, and Bi's in Bi₂Se₃ by over half.", "We haven't compared a gradient at Pb with measurement, so the known error doesn't cover it.", "The remaining notes are on the crystal's structure and ground state.", "Without spin–orbit coupling, the gap in r²SCAN+rVV10 of a halide of Tl or Pb is typically about 10% too narrow.", "With spin–orbit coupling a gap in r²SCAN+rVV10 is usually too narrow, so it needn't be nearer the real one than the gap without."], "caution": "The crystal's structure or ground state is in some doubt; see the notes after the results.", "values": {"sites": {"Pb": {"Vzz_1e21_V_per_m2": 0.88, "asymmetry": 0.24}, "N": {"Vzz_1e21_V_per_m2": -11.5, "asymmetry": 0.0, "isotope": "14N", "quadrupole_coupling_size_MHz": 5.69, "highest_NQR_line_MHz": 4.27}, "I": {"Vzz_1e21_V_per_m2": 1.63, "asymmetry": 0.24, "Vzz_axis": "at 47° to its shortest bond (to Pb)", "isotope": "127I", "quadrupole_coupling_size_MHz": 27.1, "highest_NQR_line_MHz": 8.05}}}, "structure": {"cell": {"a": 7.828, "b": 4.553, "c": 9.956, "beta": 91.01}, "sites": [["Pb", "2a", 0, 0, 0], ["N", "4i", 0.069, 0, 0.51], ["I", "4i", 0.3386, 0, 0.1905]], "relaxed_in": "r²SCAN+rVV10", "starting_structure": "a calculated one from the Alexandria database"}, "ground_state": {"method": "r²SCAN+rVV10", "program": "dft", "energy_above_hull_meV_per_atom": 16, "magnetic_order": "none"}, "notes_on_the_results": {"notes": ["By Löwdin's projections, I's p orbital along the axis of Vzz holds 1.75 electrons, and the two across it 1.75 each on average. These counts move charge from anions to cations, so they compare only between sites with like neighbours, and to about 0.03 electron. In our tests an imbalance of under 0.2 electron followed the gradient poorly.", "The remaining notes are on the crystal's structure and ground state.", "The crystal's relaxation moved far from the starting structure."]}, "run_times": {"this_property": ["r²SCAN+rVV10 single point with electric field gradients (5 atoms, 216 k-points): 27 s on 4 vCPUs (Intel Xeon).", "r²SCAN+rVV10 single point (5 atoms, 216 k-points): 23 s on 4 vCPUs (Intel Xeon).", "Together these used 3.3 vCPU-minutes."]}}